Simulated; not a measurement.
{"property": "XPS core-level shifts at a defect", "host": "rutile GeO₂", "formula": "GeO2", "space_group": "P4_2/mnm", "defect": "N on a site of O", "symbol": "N_O(-1)", "charge": -1, "series": ["Core-level shifts of the host's atoms around a guest on a site of O in rutile GeO₂"], "method": "Every value is calculated by DFT, and not measured, in the plane-wave PAW program VASP 6.6.1. The cell has 144 sites, on a lattice from r²SCAN in our DFT code, with one mean-value k-point, a cutoff of 410 eV, a finer grid for the density than usual and the PAW files Ge_d_GW, N and O. The start is the lowest state of this charge in an earlier search of many sites, shapes and spins, in r²SCAN and HSE06. Its relaxation is in the meta-GGA r²SCAN, as a closed shell. That state's bonds, charges and core levels are used to choose at most three atoms, within 5.5 Å of the defect. On that structure, r²SCAN, the screened hybrid HSE06 and the GGA PBEsol give each one's binding energy as the difference of two total energies (ΔSCF), without and with a whole core hole. Its electron leaves the cell, the valence electrons relax, and the atoms and the other core electrons are held. The hole has no spin, and there is no spin–orbit coupling. Such an energy holds a constant of the PAW file, so only its shift is given, from a reference in the same supercell. Our own code aligns each cell with the perfect one by its far atoms' core levels, and takes out the potential of a charged defect's images, as Kumagai and Oba's point charges (Phys. Rev. B 89, 195205) in the crystal's calculated static permittivity. Bader charges are from critic2, with the smooth valence density summed in the whole density's basins, so they can differ from all-electron ones. The warm-ups start from neutral atoms' density, which in a charged cell draws a harmless warning from VASP's mixer (BRMIX).", "definitions": "A positive shift is to a higher binding energy. It's that between two peaks of one sample, with one Fermi level, in the limit of few defects. A defect that moves the Fermi level also moves all the peaks together, which isn't counted. A charged defect's own potential is counted, with no screening by free carriers or by a nearby defect of the other sign. The initial-state part is from the Kohn–Sham core level in the ground state, and the screening part is the rest, which is negative where the electrons screen the hole better than at the reference. The final state is the one that an SCF with a closed shell reached, and there are no satellites, widths or intensities. Few atoms lie beside a dilute defect, so a shift doesn't show that its peak could be seen. A small v is a vacancy.", "lab_check": "This method missed its lab check, whose mark was a mean miss of 25%. On 36 shifts of a host's atom with one or two known bonds changed, r²SCAN's mean miss was 0.63 eV, or 56% of the measured shifts' mean size (59% in HSE06 and 52% in PBEsol). Of the 34 that were measured at 0.3 eV or more, it gave 33 the right sign and 1 almost no shift, but it gave the smaller shift of Si–H in silicon the wrong sign. All are lines of O, C, Si, Ge or As, so no metal's line was checked, and none was measured at a lone defect in a bulk crystal. They are of the same bond at a surface, at an interface or in a film, where its strain, screening and charge differ. Our shift was too large in 13 of the 14 where our defect was charged (mostly O–H), and too small in 15 of the 22 where it was neutral. On 6 shifts between two forms of a guest, mostly in heavily doped or implanted samples, r²SCAN's mean miss was 2.55 eV (89%), with every sign right. Most of that miss is from two shifts in SiO₂ between forms of opposite charge, which it made about 2.5 times too large.", "known_error": "In our tests in r²SCAN, a cell about twice as large moved 35 shifts at 16 charged defects by a mean 0.02 eV (1.5% of their mean size) and at most 0.08, and 12 shifts at 6 neutral ones by a mean 0.04 eV (6%) and at most 0.15, at a deep defect in silicon. A cutoff of 600 eV with harder PAW files for the light elements moved 20 shifts by a mean 0.01 eV (0.7%). Like atoms' core levels in the perfect cells differ by up to 0.04 eV, and mostly by under 0.01, so a shift of under 0.1 eV means little. Searching 61 defects again, with three times the random moves, found a lower state at 7 of their 183 stable charges (4%).", "notes": ["N's own line isn't given, as this defect is the reference for N's other forms in this crystal."], "lines": [{"line": "Ge 2p", "atom": "Ge2", "which": "the Ge whose bonds the defect changes most, or one of several such, which is on or near a site of its own, 1.8 Å from the nearest part of the defect", "neighbours_in_r²SCAN": "1 N at 1.82 Å and 5 O at 1.90 to 1.94 Å", "Bader_charge_in_r²SCAN_e": 2.5, "against": "the line of Ge in the perfect crystal", "shift_eV": {"r²SCAN": -0.92, "HSE06": -0.93, "PBEsol": -0.86}, "agreement_between_methods": "The three methods agree on the sign. They span 0.07 eV, or 8% of their mean size.", "parts_in_r²SCAN_eV": {"initial_state": -0.83, "screening": -0.09}, "alignment_and_images_included_in_r²SCAN_eV": -0.26, "reference_sites_in_r²SCAN": [{"neighbours": "6 O at 1.88 to 1.91 Å", "Bader_charge_e": 2.58}]}, {"line": "O 1s", "atom": "O5", "which": "of the O at and around the defect, the one with the largest initial-state shift, which is on or near a site of its own, 2.5 Å from the nearest part of the defect", "neighbours_in_r²SCAN": "3 Ge at 1.85 to 1.91 Å", "Bader_charge_in_r²SCAN_e": -1.3, "against": "the line of O in the perfect crystal", "shift_eV": {"r²SCAN": -0.74, "HSE06": -0.76, "PBEsol": -0.71}, "agreement_between_methods": "The three methods agree on the sign. They span 0.05 eV, or 7% of their mean size.", "parts_in_r²SCAN_eV": {"initial_state": -0.71, "screening": -0.03}, "alignment_and_images_included_in_r²SCAN_eV": -0.26, "reference_sites_in_r²SCAN": [{"neighbours": "3 Ge at 1.88 to 1.91 Å", "Bader_charge_e": -1.29}]}], "structure_in_r²SCAN": {"shape": "One N lies on a 3-fold site of O, with 3 Ge at 1.82 Å.", "largest_force_eV_per_Å": 0.02, "triplet_above_the_closed_shell_at_this_structure_and_k_point_eV": 2.6, "nearest_and_most_shifted_atoms": {"columns": "atom, x, y and z (Å from the defect's middle), Bader charge (e), and initial-state shift (eV; Ge 2p and O 1s) from its own site in the perfect crystal, or for one of the defect's own atoms from its reference", "rows": ["N1 0.000 0.000 0.000 -1.61 –", "Ge2 -0.822 0.822 1.398 +2.50 -0.83", "Ge3 -0.822 0.822 -1.398 +2.50 -0.83", "Ge4 1.287 -1.287 0.000 +2.51 -0.76", "O5 -1.744 1.744 0.000 -1.30 -0.71", "O6 -2.246 -0.496 -1.451 -1.29 -0.45", "O7 -2.246 -0.496 1.451 -1.29 -0.45", "O8 0.497 2.247 1.451 -1.29 -0.45", "O9 0.497 2.247 -1.451 -1.29 -0.45", "O10 0.517 -2.244 -1.460 -1.30 -0.45", "O11 2.245 -0.517 -1.460 -1.30 -0.45", "O12 0.517 -2.244 1.461 -1.30 -0.45", "O13 2.245 -0.516 1.461 -1.30 -0.45", "O14 0.011 -0.011 -2.889 -1.30 -0.41", "O15 0.011 -0.010 2.889 -1.30 -0.41", "O16 -1.707 -2.702 0.000 -1.29 -0.24"]}, "primitive_cell_Å": ["0.0000 0.0000 2.8701", "4.4116 0.0000 0.0000", "0.0000 4.4116 0.0000"], "supercell_matrix": [[3, 0, 2], [-3, 2, 0], [-3, 0, 2]], "nearest_image_Å": 12.3}, "run_times": ["r²SCAN relaxation in VASP, with core levels and a triplet's single point (144 atoms): 1,053 s on 16 vCPUs (Intel Xeon).", "r²SCAN relaxation of the perfect cell in VASP, with core levels (144 atoms): 446 s on 16 vCPUs (AMD EPYC).", "r²SCAN single point in VASP, and its Bader charges in critic2, 2 runs (144 atoms): 294 to 471 s each on 16 vCPUs (AMD EPYC, Intel Xeon).", "r²SCAN single points without a core hole and with each, in VASP, from a semilocal warm-up, 3 runs (144 atoms): 334 to 781 s each on 16 vCPUs (AMD EPYC, Intel Xeon).", "HSE06 single point without a core hole, in VASP, from a semilocal warm-up, 2 runs (144 atoms): 1,291 to 1,589 s each on 16 vCPUs (AMD EPYC).", "HSE06 single point with a core hole, in VASP, from a semilocal warm-up, 4 runs (144 atoms): 765 to 1,773 s each on 16 vCPUs (AMD EPYC, Intel Xeon).", "PBEsol single points without a core hole and with each, in VASP, from a semilocal warm-up, 3 runs (144 atoms): 226 to 699 s each on 16 vCPUs (AMD EPYC).", "PBEsol single point without a core hole, in VASP, from a semilocal warm-up (144 atoms): 263 s on 16 vCPUs (AMD EPYC)."]}